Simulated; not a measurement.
{"formula": "Ba2Cd2O2SeS", "space_group": "P3m1", "property": "spin–orbit splittings at the band edges", "method": {"name": "r²SCAN with spin–orbit coupling", "program": "dft", "known_error": "In our tests on 11 semiconductors with no atom heavier than tellurium, r²SCAN's split-off energies were typically 5% under the measured ones (in Carrier and Wei, arXiv:cond-mat/0403409), while its gaps are usually too narrow, and its spin splittings have had only one test against measurement (Sakano et al., arXiv:1205.3005)."}, "notes": ["The bands, and so the gap, were made self-consistent with spin–orbit coupling, with no atom moved.", "The remaining notes are on the crystal's structure and ground state.", "The gap of an oxide of Zn, Cd, In or tetravalent Sn in r²SCAN+rVV10 is often half the real one."], "structure": {"cell": {"a": 4.248, "c": 12.401}, "sites": [["Ba", "1a", 0, 0, 0], ["Ba", "1b", "1/3", "2/3", 0.4889], ["Cd", "1c", "2/3", "1/3", 0.2603], ["Cd", "1c", "2/3", "1/3", 0.7715], ["O", "1c", "2/3", "1/3", 0.4311], ["O", "1c", "2/3", "1/3", 0.9425], ["Se", "1a", 0, 0, 0.6885], ["S", "1b", "1/3", "2/3", 0.1908]], "relaxed_in": "r²SCAN+rVV10", "starting_structure": "a calculated one from the Open Quantum Materials Database"}, "values": {"r²SCAN_gap_without_the_coupling_eV": 2.1, "r²SCAN_gap_with_the_coupling_eV": 1.99, "valence_top_at": "Γ", "conduction_bottom_at": "Γ", "valence_spin_splitting_meV": 0, "valence_spin_splitting_coefficient_α_eV_Å": "under 0.05", "conduction_spin_splitting_meV": 0, "conduction_spin_splitting_coefficient_α_eV_Å": 0.09}, "ground_state": {"method": "r²SCAN+rVV10", "program": "dft", "energy_above_hull_meV_per_atom": 2, "magnetic_order": "none"}, "notes_on_the_results": {"notes": ["Without the coupling, the valence edge at Γ has three levels within 201 meV. With it, the second pair of levels there lies 157 meV lower than the first, and the third 360 meV lower. The closest fit to one threefold level has a split-off energy of 212 meV, with the reverse of the coupling's sign in p orbitals. That doesn't count as a value, since the fit misses one of the levels by 21 meV.", "Without the coupling, the conduction edge isn't a threefold level that lies clear of the other bands, so it gets no split-off energy.", "Spins at the valence edge: the band's two branches lie within 1 meV of each other. Near Γ they have no splitting that is linear in k, or one with a coefficient under 0.05 eV Å.", "Spins at the conduction edge: the band's two branches lie within 1 meV of each other. Near Γ they part by 2αk, with a linear coefficient α of 0.09 eV Å across [0 0 1] and next to nothing along it. The spins circle round the point at right angles to k, in Rashba's pattern. Their component along any one axis makes up at most 50% of their squared length, with each direction of k weighted by its splitting squared. Rashba's pattern makes up 100% of the spins' squared length, with the same weights."]}, "run_times": {"this_property": ["r²SCAN single point, 2 runs (8 atoms): 13 s (54 k-points) and 19 s (225 k-points) on 4 vCPUs (Intel Xeon).", "r²SCAN single point with band energies, 2 runs (8 atoms, 54 k-points): 9 s (bands at 4 k-points) and 16 s (bands at 57 k-points) on 4 vCPUs.", "r²SCAN+SOC single point with band energies (8 atoms, 54 k-points, with a search for the band edges over many further k-points): 15 s on 16 vCPUs (AMD EPYC).", "Together these used 7.8 vCPU-minutes."]}}